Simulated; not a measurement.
{"formula": "SrGaH5", "space_group": "Pnma", "property": "lattice thermal conductivity", "of": {"temperature_K": 300}, "method": {"name": "the phonons' Boltzmann equation with three-phonon, four-phonon and isotope scattering, and wave-like tunnelling between branches, on forces from r²SCAN", "program": "The DFT code, and phono3py 4.13, with our own scripts for the force constants, the four-phonon rates and the isotopes' scattering", "known_error": "In our test of r²SCAN near 300 K on 44 crystals that are bonded in three dimensions, it lay typically 13% above single crystals' measured values and 50% above polycrystals', and one in ten was off by a factor of 2. None of those was a metal or a magnet, or held hydrogen. Our first tests had four-phonon rates from the quartic constants alone. With this record's method, on r²SCAN's or r²SCAN+rVV10's forces from the DFT code, 68 crystals' conductivities near 300 K lay a median of 12% above their measured values, and missed them by a factor of 1.3 on average. Most of those have no molecular ion."}, "notes": ["The crystal is taken as perfectly ordered, and any mixing of its elements on one kind of site, as in a solid solution, would usually lower the conductivity, and greatly if their masses differ widely.", "The conductivity is a mean over directions, for the perfect lattice as it is at 0 K, whether or not that survives to this temperature.", "The force constants were fitted to the forces in 50 randomly displaced supercells, with Born charges found by perturbation theory with r²SCAN.", "The strongest bonds set the cubic forces' share, which says little of a loosely held atom.", "The carriers' medians are weighted by the heat that each mode carries, and that of the free path needn't be the product of the other two. These medians follow whichever modes still carry the heat, so more scattering can raise them.", "The carriers' speed along a direction is only its part that way, and the figures that name no direction are of the mean.", "Branches are counted from the lowest at each wavevector.", "The phonons' mesh has 225 wavevectors, and a listed mode's share of the heat is that of all its equivalent wavevectors together. The modes nearest Γ also stand for the longer waves that the mesh misses, so their shares, and those of the lowest frequencies, depend on the mesh. The four-phonon rates are sampled at random, so the lifetime and share of a mode that is scattered mostly that way can be far off.", "Tunnelling between branches is in the conductivity, and is left out of the shares of the heat and of the medians.", "Hydrogen's zero-point motion is large, and its effect on the force constants is left out. In our test, r²SCAN gave LiH 1.5 times its measured conductivity, and NaH 3 times a pressed pellet's.", "Wavevectors q are in the reciprocal axes of the conventional cell.", "The remaining notes are on the crystal's structure and ground state.", "The gap in r²SCAN is typically 20 to 30% too narrow, by our tests."], "caution": "Some of these results are doubtful; see the notes after them.", "structure": {"cell": {"a": 8.53, "b": 4.708, "c": 8.775}, "sites": [["Sr", "4c", 0.0065, 0.25, 0.1839], ["Ga", "4c", 0.1647, 0.25, 0.5835], ["H", "4c", 0.023, 0.25, 0.9118], ["H", "4c", 0.2159, 0.25, 0.41], ["H", "4c", 0.479, 0.25, 0.9028], ["H", "8d", 0.2253, 0.5235, 0.6691]], "relaxed_in": "r²SCAN", "starting_structure": "a calculated one from the Materials Project"}, "values": {"conductivity_W_per_m_K": 2.2, "conductivity_by_axis_W_per_m_K": {"a": 1.6, "b": 3.4, "c": 1.6}, "isotopically_pure_conductivity_W_per_m_K": 2.2, "conductivity_in_100_nm_grains_W_per_m_K": 1.9, "conductivity_by_axis_within_one_100_nm_grain_W_per_m_K": {"a": 1.4, "b": 3.0, "c": 1.4}, "frequency_below_which_heat_is_carried_in_100_nm_grains_cm-1": {"50%": 67, "90%": 313}, "percent_of_heat_by_the_lowest_three_branches_in_100_nm_grains": 44, "lattice_thermal_diffusivity_mm2_per_s": 1.3, "isochoric_heat_capacity_MJ_per_m3_K": 1.71, "heat_carriers": {"median_free_path_nm": 8.1, "median_speed_km_per_s": 2.0, "median_lifetime_ps": 4.7, "percent_of_heat_capacity_that_carries_half_the_heat": 3.9}, "heat_carriers_along_the_best_direction": {"median_speed_km_per_s": 1.8, "median_lifetime_ps": 4.3, "percent_of_heat_capacity_that_carries_half_the_heat": 4.0}, "heat_carriers_along_the_worst_direction": {"median_speed_km_per_s": 1.3, "median_lifetime_ps": 5.4, "percent_of_heat_capacity_that_carries_half_the_heat": 1.4}, "frequency_below_which_heat_is_carried_cm-1": {"50%": 61, "90%": 300}, "percent_of_heat_by_frequency_cm-1": {"0 to 50": 39, "50 to 100": 35, "100 to 150": 10, "150 to 200": 0, "200 to 250": 1, "250 to 300": 4, "300 to 350": 5, "over 350": 5}, "percent_of_heat_by_branch": {"1": 16, "2": 16, "3": 17, "4": 4, "5": 6, "6": 3, "7 to 84": 38}, "modes_that_carry_the_most_heat": [{"branch": 3, "at": "q = (1/5, 0, 0)", "equivalent_wavevectors": 2, "frequency_cm-1": 29, "speed_km_per_s": 3.6, "lifetime_ps": 17, "percent_of_heat": 2.3}, {"branch": 3, "at": "q = (1/5, 1/9, 1/5)", "equivalent_wavevectors": 8, "frequency_cm-1": 51, "speed_km_per_s": 3.4, "lifetime_ps": 5.9, "percent_of_heat": 2.1}, {"branch": 3, "at": "q = (1/5, 1/9, 0)", "equivalent_wavevectors": 4, "frequency_cm-1": 46, "speed_km_per_s": 4.0, "lifetime_ps": 7.3, "percent_of_heat": 2.1}, {"branch": 3, "at": "q = (0, 1/9, 0)", "equivalent_wavevectors": 2, "frequency_cm-1": 35, "speed_km_per_s": 4.0, "lifetime_ps": 11, "percent_of_heat": 1.8}, {"branch": 3, "at": "q = (1/5, 0, 1/5)", "equivalent_wavevectors": 4, "frequency_cm-1": 41, "speed_km_per_s": 3.5, "lifetime_ps": 7.9, "percent_of_heat": 1.8}, {"branch": 3, "at": "q = (0, 0, 1/5)", "equivalent_wavevectors": 2, "frequency_cm-1": 29, "speed_km_per_s": 3.6, "lifetime_ps": 12, "percent_of_heat": 1.6}, {"branch": 3, "at": "q = (0, 1/9, 1/5)", "equivalent_wavevectors": 4, "frequency_cm-1": 42, "speed_km_per_s": 3.6, "lifetime_ps": 7.0, "percent_of_heat": 1.6}, {"branch": 1, "at": "q = (1/5, 0, 1/5)", "equivalent_wavevectors": 4, "frequency_cm-1": 23, "speed_km_per_s": 2.0, "lifetime_ps": 21, "percent_of_heat": 1.5}], "heat_capacity_weighted_anharmonic_linewidth_percent_of_frequency": 3.2, "cubic_forces_at_classical_thermal_displacements_percent_of_harmonic": 22, "four_phonon_percent_of_heat_carrying_phonons_scattering": 16, "tunnelling_percent_of_conductivity": 11}, "ground_state": {"method": "r²SCAN", "program": "dft", "energy_above_hull_meV_per_atom": 24, "magnetic_order": "none"}, "notes_on_the_results": {"notes": ["The isotopes' scattering is by Tamura's formula, with each atom's density of modes from our own sum over 11,904 wavevectors, in place of phono3py's widths.", "The four-phonon rates are our own sum of the golden rule. Beside the quartic constants, their amplitude has the cubic ones in second order, which cancel much of the quartic term where stiff bonds swing.", "Resonances, which the three-phonon rates already count, are subtracted from the four-phonon ones, and a rate that then falls below zero is set to zero. Setting those rates to zero raises the mean linewidth by at least 12%.", "The conductivity would be 21% higher without four-phonon scattering, and 4% lower in the relaxation-time approximation.", "Our own correction for the longest sound waves, which phono3py's mesh samples poorly, gives 10% of the conductivity.", "The grains' walls are taken to scatter every phonon. The conductivity in grains includes 0.24 W/(m K) of tunnelling, which was calculated again with the walls' scattering added to the modes' widths. The values by axis within one grain include tunnelling.", "Tunnelling isn't calculated again for the mean values without four-phonon scattering and with one isotope of each element, but is held at 0.24 W/(m K).", "By the fitted force constants, the lowest optical mode at Γ is 61 cm⁻¹, moving the atoms mostly along b, with 95% of its kinetic energy on Sr; and the lowest mode of the waves that double the cell, at q = (0, 0, 1/2), is 36 cm⁻¹, moving the atoms mostly along b, with 68% of its kinetic energy on Sr and 29% on Ga. Under 40 cm⁻¹ the fit can be off by tens of cm⁻¹, and can hide a weak instability. A mode can be low because its atoms are heavy, so these shares needn't show which atom is held most loosely.", "A separate calculation of its harmonic spectrum, by frozen waves, found no imaginary mode at its own wavevectors."]}, "run_times": {"this_property": ["Drawing of randomly displaced supercells: 2 s on 4 vCPUs (AMD EPYC).", "r²SCAN single point, 48 runs: from 12 s (84 atoms, 2×2×2 k-mesh) to 2.0 min (140 atoms, 2×2×2 k-mesh) on 4 vCPUs, summing to 35 min.", "r²SCAN single point, 3 runs (4 k-points): from 6 s (112 atoms) to 9 s (140 atoms) on 16 vCPUs (AMD EPYC), summing to 24 s.", "r²SCAN single point, 3 runs: from 3 s (112 atoms, 2×2×2 k-mesh) to 3 s (140 atoms, 4 k-points) on one H100 GPU, summing to 9 s.", "r²SCAN DFPT permittivity and Born charges with their ground state (28 atoms, 24 k-points, further k-points of its own for the field's response): 31 s on 4 vCPUs (Intel Xeon 6975P-C).", "phono3py and our own script, phonon Boltzmann transport with three-phonon scattering and randomly sampled four-phonon processes, after a fit of force constants to given forces (28 atoms, 225 three-phonon q-points): 24 min on 16 vCPUs (AMD EPYC).", "Together these used 8.8 vCPU-hours and 9 s of an H100."]}}